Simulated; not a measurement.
{"formula": "C12H14N4O4Zn", "space_group": "C2/c", "property": "electric field gradients and quadrupole couplings", "method": {"name": "r²SCAN+rVV10", "program": "dft", "known_error": "In our tests on 74 crystals, 83 quadrupole couplings of various elements lay typically 10% from the measured ones, and within 25% four times in five, though small ones can be far off."}, "notes": ["The gradients are for atoms at rest. Vzz is the tensor's principal value of largest size. A coupling is the size of eQVzz/h, for the isotope's tabulated quadrupole moment Q (Stone, IAEA, INDC(NDS)-0833, 2021). A site's number counts its element's sites in the structure's order.", "Our tests had no ²H, and no ¹⁴N in a molecule. Where water or a CH₃, NH₃ or NH₄ group turns, a measured coupling is an average, and can be far smaller.", "The remaining notes are on the crystal's structure and ground state.", "The gap in r²SCAN+rVV10 is typically 20 to 30% too narrow, by our tests."], "caution": "Some of these results are doubtful; see the notes after them.", "values": {"sites": {"Zn": {"Vzz_1e21_V_per_m2": 2.18, "asymmetry": 0.19, "isotope": "67Zn", "quadrupole_coupling_size_MHz": 6.43, "highest_NQR_line_MHz": 1.92}, "C1": {"Vzz_1e21_V_per_m2": 3.68, "asymmetry": 0.25}, "C2": {"Vzz_1e21_V_per_m2": 0.66, "asymmetry": 0.92}, "C3": {"Vzz_1e21_V_per_m2": -1.73, "asymmetry": 0.27}, "C4": {"Vzz_1e21_V_per_m2": 3.59, "asymmetry": 0.37}, "C5": {"Vzz_1e21_V_per_m2": -1.98, "asymmetry": 0.06}, "C6": {"Vzz_1e21_V_per_m2": -2.58, "asymmetry": 0.42}, "O1": {"Vzz_1e21_V_per_m2": -11.9, "asymmetry": 0.5, "isotope": "17O", "quadrupole_coupling_size_MHz": 7.34, "highest_NQR_line_MHz": 2.11}, "O2": {"Vzz_1e21_V_per_m2": -11.6, "asymmetry": 0.58, "isotope": "17O", "quadrupole_coupling_size_MHz": 7.17, "highest_NQR_line_MHz": 2.03}, "N1": {"Vzz_1e21_V_per_m2": -5.64, "asymmetry": 0.37, "Vzz_axis": "at 52° to its shortest bond (to C)", "isotope": "14N", "quadrupole_coupling_size_MHz": 2.79, "highest_NQR_line_MHz": 2.35}, "N2": {"Vzz_1e21_V_per_m2": -4.56, "asymmetry": 0.11, "Vzz_axis": "at 86° to its shortest bond (to C)", "isotope": "14N", "quadrupole_coupling_size_MHz": 2.25, "highest_NQR_line_MHz": 1.75}, "H1": {"Vzz_1e21_V_per_m2": 2.92, "asymmetry": 0.11, "isotope": "2H", "quadrupole_coupling_size_MHz": 0.202, "highest_NQR_line_MHz": 0.157}, "H2": {"Vzz_1e21_V_per_m2": 2.7, "asymmetry": 0.03, "isotope": "2H", "quadrupole_coupling_size_MHz": 0.187, "highest_NQR_line_MHz": 0.141}, "H3": {"Vzz_1e21_V_per_m2": 2.75, "asymmetry": 0.08, "isotope": "2H", "quadrupole_coupling_size_MHz": 0.19, "highest_NQR_line_MHz": 0.146}, "H4": {"Vzz_1e21_V_per_m2": 2.68, "asymmetry": 0.03, "isotope": "2H", "quadrupole_coupling_size_MHz": 0.185, "highest_NQR_line_MHz": 0.14}, "H5": {"Vzz_1e21_V_per_m2": 2.57, "asymmetry": 0.07, "isotope": "2H", "quadrupole_coupling_size_MHz": 0.178, "highest_NQR_line_MHz": 0.136}, "H6": {"Vzz_1e21_V_per_m2": 2.85, "asymmetry": 0.07, "isotope": "2H", "quadrupole_coupling_size_MHz": 0.197, "highest_NQR_line_MHz": 0.151}, "H7": {"Vzz_1e21_V_per_m2": 2.97, "asymmetry": 0.07, "isotope": "2H", "quadrupole_coupling_size_MHz": 0.205, "highest_NQR_line_MHz": 0.158}}}, "structure": {"cell": {"a": 10.841, "b": 13.376, "c": 9.413, "beta": 92.85}, "sites": [["Zn", "4e", 0, 0.1047, 0.25], ["C", "8f", 0.0593, 0.0288, 0.5268], ["C", "8f", 0.0628, 0.4879, 0.4715], ["C", "8f", 0.0851, 0.2606, 0.0464], ["C", "8f", 0.131, 0.42, 0.9217], ["C", "8f", 0.1968, 0.2766, 0.241], ["C", "8f", 0.2199, 0.3585, 0.1591], ["O", "8f", 0.0995, 0.0107, 0.651], ["O", "8f", 0.106, 0.0887, 0.4416], ["N", "8f", 0.1126, 0.2158, 0.1691], ["N", "8f", 0.1484, 0.3467, 0.0355], ["H", "8f", 0.0196, 0.2339, 0.9651], ["H", "8f", 0.0531, 0.4365, 0.3811], ["H", "8f", 0.0783, 0.3824, 0.8353], ["H", "8f", 0.1215, 0.4494, 0.5526], ["H", "8f", 0.2208, 0.4403, 0.8833], ["H", "8f", 0.2207, 0.0779, 0.8209], ["H", "8f", 0.2341, 0.2581, 0.3461]], "relaxed_in": "r²SCAN+rVV10", "starting_structure": "a measured one from the Crystallography Open Database"}, "ground_state": {"method": "r²SCAN+rVV10", "program": "dft", "energy_above_hull_meV_per_atom": 168, "magnetic_order": "none"}, "notes_on_the_results": {"notes": ["By Löwdin's projections, N1's p orbital along the axis of Vzz holds 1.56 electrons, and the two across it 1.22 each on average; N2's p orbital along the axis of Vzz holds 1.45 electrons, and the two across it 1.20 each on average. These counts move charge from anions to cations, so they compare only between sites with like neighbours, and to about 0.03 electron. In our tests such counts followed large changes of a gradient, but not always those of about 10%.", "Where the asymmetry is near 1, Vzz's sign and axis say little."]}, "run_times": {"this_property": ["r²SCAN+rVV10 single point with electric field gradients (70 atoms, 60 k-points): 27 s on 16 vCPUs (AMD EPYC).", "r²SCAN+rVV10 single point (70 atoms, 60 k-points): 43 s on 16 vCPUs (AMD EPYC).", "Together these used 19 vCPU-minutes."]}}